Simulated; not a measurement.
{"formula": "Bi11Co2O20", "space_group": "P1", "property": "magnetic ordering temperature, exchange couplings and magnons", "method": {"name": "r²SCAN linear response, with a classical Monte Carlo", "program": "The DFT code and UppASD 6.0.2", "known_error": "On insulators it came within a fifth of the measured ordering temperature for 10 of 16 in our first test, but within a quarter for only 3 of 11 in a second, where it gave 0.5 to 5 times the measured one."}, "notes": ["These values belong to the calculated collinear order, which may well not be the real one, and another order would have others.", "The spins are turned slightly, with all the electrons free to relax, and the energy is mapped on E = −Σ J e·e over pairs of unit vectors, so a positive J favours parallel spins.", "The response is on a k-mesh of 48 points, with 342 empty bands and a smearing of 0.05 eV.", "The response leaves out the U with which the crystal was relaxed.", "The Curie–Weiss temperature is much rougher than an ordering temperature, and can have the wrong sign where couplings compete.", "A coupling's neighbours are the number of such pairs that an atom of its first site has, on average.", "An element's sites are numbered as they come in the structure.", "The values leave out spin–orbit coupling.", "The remaining notes are on the crystal's structure and ground state.", "In our tests on oxides, the gap in r²SCAN with a U missed measured ones by 0.5 eV on average, and was about as often too wide as too narrow.", "r²SCAN+U can choose the wrong magnetic order, or give one to a crystal that really has none."], "caution": "The crystal's structure or ground state is in some doubt; see the notes after the results.", "structure": {"cell": {"a": 8.599, "b": 8.832, "c": 8.869, "alpha": 109.26, "beta": 108.6, "gamma": 108.86}, "sites": [["Bi", "1a", 0, 0, 0], ["Bi", "1a", 0.001, 0.5574, 0.8665], ["Bi", "1a", 0.2909, 0.1814, 0.5042], ["Bi", "1a", 0.321, 0.3526, 0.9574], ["Bi", "1a", 0.3419, 0.7042, 0.3538], ["Bi", "1a", 0.466, 0.011, 0.1563], ["Bi", "1a", 0.4891, 0.6885, 0.7903], ["Bi", "1a", 0.6467, 0.499, 0.4553], ["Bi", "1a", 0.8137, 0.667, 0.1707], ["Bi", "1a", 0.8443, 0.0574, 0.5354], ["Bi", "1a", 0.9481, 0.3403, 0.2985], ["Co", "1a", 0.1785, 0.875, 0.6562], ["Co", "1a", 0.6375, 0.1008, 0.8112], ["O", "1a", 0.0077, 0.9162, 0.7085], ["O", "1a", 0.0381, 0.0957, 0.2856], ["O", "1a", 0.1365, 0.861, 0.4382], ["O", "1a", 0.1486, 0.2585, 0.6655], ["O", "1a", 0.162, 0.8579, 0.0509], ["O", "1a", 0.1785, 0.6751, 0.6553], ["O", "1a", 0.2599, 0.5769, 0.0152], ["O", "1a", 0.4, 0.471, 0.5408], ["O", "1a", 0.4183, 0.227, 0.2751], ["O", "1a", 0.4157, 0.0787, 0.8014], ["O", "1a", 0.5008, 0.9528, 0.3741], ["O", "1a", 0.528, 0.6014, 0.2966], ["O", "1a", 0.5366, 0.4846, 0.9178], ["O", "1a", 0.5577, 0.8488, 0.6485], ["O", "1a", 0.7544, 0.4567, 0.2574], ["O", "1a", 0.7657, 0.1072, 0.0315], ["O", "1a", 0.7872, 0.2266, 0.4068], ["O", "1a", 0.7868, 0.7397, 0.8993], ["O", "1a", 0.8269, 0.2125, 0.76], ["O", "1a", 0.942, 0.5297, 0.071]], "relaxed_in": "r²SCAN+U (U = 2.3 eV on Co)", "starting_structure": "a calculated one from the Alexandria database"}, "values": {"curie_temperature_K": null, "mean_field_temperature_K": null, "curie_weiss_temperature_K": -475, "model_keeps_the_order": true, "magnon_bandwidth_meV": null, "mean_spins_with_what_they_induce_μB": {"Co1": 4.77, "Co2": 3.78}, "chief_couplings": [{"pair": "Co1–Co2", "distance_Å": 3.33, "neighbours": 1, "spins": "opposed", "J_meV": -124.7}, {"pair": "Co1–Co2", "distance_Å": 5.98, "neighbours": 1, "spins": "opposed", "J_meV": -0.7}, {"pair": "Co1–Co2", "distance_Å": 6.92, "neighbours": 1, "spins": "opposed", "J_meV": -0.28}, {"pair": "Co1–Co2", "distance_Å": 9.68, "neighbours": 1, "spins": "opposed", "J_meV": -0.5}]}, "ground_state": {"method": "r²SCAN+U", "program": "dft", "energy_above_hull_meV_per_atom": 53, "magnetic_order": "ferrimagnetic", "kind_of_order_is_decided_in_this_method": false}, "notes_on_the_results": {"notes": ["In this calculation it is an insulator. The moments on O1 (0.38 μB), O3 (0.35 μB), O6 (0.43 μB), O14 (0.16 μB), O16 (0.17 μB) and O19 (0.15 μB) count as induced, and not as spins.", "All of one atom's couplings add up to: Co1 +126, Co2 +126 meV. In such a sum each counts as positive where it favours this order. The model fades them out between 7 and 14 Å, and each sum is of the faded ones, though the chief couplings are given whole. In the model, parallel spins lie 126 meV per spin above this order, with the structure held.", "In the model this order is stable against every small turn, so no spiral, canting or other order lies lower.", "In a classical Monte Carlo (UppASD) it is disordered even at a twenty-fifth of the 488 K of mean field, so no ordering temperature or magnons are given. Its couplings of over a twentieth of the strongest join the spins only into small groups. In a ferrimagnet the Curie–Weiss temperature describes only the susceptibility far above the transition, and says little about the transition itself.", "With the same couplings, quantum spins that all had one S would have mean-field and Curie–Weiss temperatures (S + 1)/S times as large as these classical ones. But the model's moments differ in size, and if the real spins do too, no such factor holds.", "The remaining notes are on the crystal's structure and ground state.", "The magnetic order is undecided, since the lowest states are too close to rank with confidence.", "The gap depends on the order: in r²SCAN+U and on the same k-points, another state, with opposed spins and no net moment, has a gap that is 0.08 eV wider."]}, "run_times": {"this_property": ["r²SCAN single point (33 atoms, 36 k-points, spin-polarised, light settings): 67 s on 16 vCPUs (AMD EPYC).", "r²SCAN single point with exchange couplings (33 atoms, 48 k-points, spin-polarised): 11 min on 32 vCPUs (AMD EPYC).", "UppASD, classical Heisenberg Monte Carlo temperature scan with the model's ground state and spin waves (2 spins and 35 couplings per cell, supercells of some thousands of spins): 5 s on 16 vCPUs (Intel Xeon).", "Together these used 6.2 vCPU-hours."]}}